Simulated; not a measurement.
{"material": "amorphous Nb₀.₉Hf₀.₁O₂.₄₅ on GaN", "family": "amorphous insulators on GaN and silicon carbide", "design": {"channel": "GaN", "host": "Nb", "guest": "Hf", "share": 0.1, "nitrogen": 0}, "what": "one cell of amorphous Nb₀.₉Hf₀.₁O₂.₄₅", "formula": "Hf3Nb26O71", "method": "Quenched from the melt with the learned potential PET-MAD, which also gave the vibrations, and relaxed with its cell in r²SCAN (our DFT code). The gap with vibrations is from one snapshot, so its difference from the gap at rest is noisy. A gap is at Γ. It passes over one filled level for every 20 anions, and up to as many empty ones that are spread over fewer than ten atoms. Our DFT code is version 0.2.0, and VASP is version 6.6.1, in our patched build r10. PET-MAD gives forces in two ways, as the gradient of its energy and by a quicker direct prediction, which needn't agree with it. This cell was quenched with the gradient, and the glasses in the method's own check against measurements with the direct forces. The optical permittivity is from r²SCAN in VASP.", "check_against_measurements": {"summary": "Barriers for holes were compared with 18 photoemission values from three groups, mostly of simple oxides on GaN. A change of insulator within one group's values was 0.63 eV off, against 1.03 eV for predicting no change, but among the metal oxides alone it was hardly better than predicting no change. Barriers for electrons failed the same check (1.6 eV off, no better than no change), and oxynitrides, the interface's own dipole and the other properties are unchecked.", "properties": {"barrier for holes": {"bar": "missed, with an error in a change of 0.63 eV, where 0.5 was allowed and predicting no change gives 1.03", "least_change_taken_as_resolved": "0.65 eV"}}, "failed": {"barrier for electrons": "an error in a change of 1.63 eV, against a bar of 0.50 and 1.60 for predicting no change"}}, "known_limit": "Against 12 measured cases on GaN and SiC, ten of this method's conduction edges were within about 0.8 eV, as often high as low. MgO's was about 3 eV too low, and that of an oxide of Al and Ti 1.5 eV too high. So a change in the barrier for electrons between insulators was no better than predicting none.", "caveats": ["By our own rule, a cell is partly crystallised if its cations' strongest Bragg peak is over half a perfect crystal's. Glassy ones have 0.15 to 0.4 of it, and some lie between.", "The hybrid's gaps of these glasses can miss those of real films by about 2 eV either way. Silica's is 9.9 eV against a measured 8.9 (Afanas'ev and Stesmans, 2000), and MgO's barriers on GaN are 2.3 eV for holes and 0.1 for electrons, against a measured 1.2 and 2.8 (Supardan and colleagues, 2019)."], "quench_ps": 13.8, "partly_crystallised": false, "density_g_cm3": 4.042, "optical_permittivity_zz": 4.066, "gap_ev": {"r2scan": 3.405, "hse06": 4.423, "dielectric_dependent_pbe0": 5.148, "dielectric_dependent_pbe0_with_vibrations": 4.943}, "cations": {"Hf": {"anions_around": 6.333, "median_bond_angstrom": 2.093}, "Nb": {"anions_around": 5.269, "median_bond_angstrom": 1.939}}, "largest_force_left_ev_angstrom": 0.033, "structure_from_learned_potential": {"lattice_angstrom": [[12.009, 0.0, 0.0], [0.0, 12.009, 0.0], [0.0, 0.0, 12.009]], "sites_fractional": [["O", 0.852, 0.34, 0.7487], ["O", 0.5452, 0.7232, 0.9773], ["O", 0.7103, 0.9276, 0.9246], ["Hf", 0.7832, 0.9725, 0.0752], ["Nb", 0.742, 0.4579, 0.3665], ["O", 0.7654, 0.6158, 0.413], ["O", 0.0662, 0.0404, 0.6187], ["Nb", 0.5883, 0.1957, 0.0004], ["O", 0.7389, 0.5774, 0.007], ["O", 0.3747, 0.9403, 0.6503], ["Nb", 0.1136, 0.495, 0.3997], ["O", 0.4033, 0.1317, 0.2397], ["O", 0.2576, 0.1322, 0.499], ["Nb", 0.129, 0.6436, 0.7869], ["O", 0.9731, 0.811, 0.3045], ["O", 0.4928, 0.8053, 0.544], ["O", 0.0797, 0.2914, 0.7181], ["O", 0.0937, 0.3901, 0.2965], ["O", 0.4183, 0.9049, 0.1051], ["O", 0.1768, 0.7525, 0.2094], ["Nb", 0.3324, 0.7939, 0.1853], ["Nb", 0.169, 0.4079, 0.6685], ["O", 0.101, 0.9826, 0.373], ["O", 0.8736, 0.9061, 0.7426], ["O", 0.0382, 0.1752, 0.1686], ["O", 0.4819, 0.2971, 0.8969], ["O", 0.7743, 0.8018, 0.0837], ["O", 0.6295, 0.1163, 0.3323], ["Nb", 0.4016, 0.6671, 0.9233], ["O", 0.4029, 0.7497, 0.311], ["Nb", 0.458, 0.39, 0.7859], ["O", 0.281, 0.7756, 0.4981], ["Nb", 0.7496, 0.4405, 0.681], ["O", 0.0752, 0.0179, 0.8725], ["Hf", 0.8515, 0.7349, 0.7034], ["Nb", 0.5151, 0.9684, 0.5752], ["Nb", 0.0533, 0.1057, 0.0309], ["O", 0.9881, 0.7038, 0.7992], ["O", 0.216, 0.0903, 0.0511], ["Nb", 0.6366, 0.7543, 0.4701], ["O", 0.9035, 0.4367, 0.9501], ["O", 0.4597, 0.2985, 0.6493], ["Nb", 0.5373, 0.231, 0.2895], ["Nb", 0.3781, 0.242, 0.526], ["Nb", 0.3314, 0.7877, 0.6541], ["Nb", 0.9516, 0.2657, 0.2761], ["O", 0.7623, 0.8192, 0.3818], ["O", 0.8757, 0.3915, 0.3672], ["O", 0.0371, 0.2111, 0.4182], ["O", 0.8165, 0.9706, 0.2366], ["O", 0.2345, 0.6482, 0.8993], ["O", 0.6519, 0.1507, 0.8637], ["O", 0.0703, 0.4343, 0.5321], ["O", 0.6678, 0.0934, 0.0836], ["O", 0.6937, 0.3313, 0.0071], ["O", 0.0337, 0.2401, 0.9402], ["O", 0.9326, 0.7544, 0.5481], ["Nb", 0.3768, 0.6572, 0.4539], ["Nb", 0.7004, 0.7235, 0.9733], ["O", 0.6211, 0.9862, 0.683], ["O", 0.077, 0.4771, 0.8133], ["Nb", 0.7507, 0.0077, 0.3708], ["O", 0.4753, 0.107, 0.5222], ["O", 0.7074, 0.7444, 0.6004], ["O", 0.256, 0.9428, 0.2223], ["O", 0.8435, 0.172, 0.3054], ["O", 0.7225, 0.4176, 0.5352], ["O", 0.0029, 0.6029, 0.3731], ["O", 0.4437, 0.5297, 0.8774], ["O", 0.6094, 0.446, 0.7492], ["O", 0.8407, 0.0286, 0.4822], ["O", 0.9022, 0.0598, 0.0074], ["O", 0.7435, 0.7288, 0.8269], ["O", 0.7382, 0.49, 0.211], ["O", 0.8929, 0.3477, 0.1505], ["O", 0.2681, 0.5542, 0.4016], ["O", 0.2993, 0.4021, 0.7623], ["O", 0.8307, 0.5677, 0.6849], ["Nb", 0.7884, 0.432, 0.0669], ["Nb", 0.9863, 0.0178, 0.7518], ["O", 0.6133, 0.9289, 0.448], ["O", 0.1726, 0.5727, 0.6557], ["O", 0.4508, 0.114, 0.014], ["O", 0.5431, 0.2761, 0.1457], ["Nb", 0.0987, 0.8866, 0.2399], ["O", 0.0504, 0.9473, 0.1124], ["Nb", 0.9805, 0.3523, 0.844], ["Nb", 0.8964, 0.7204, 0.4062], ["O", 0.5401, 0.631, 0.4309], ["Hf", 0.7323, 0.0237, 0.799], ["O", 0.4246, 0.2963, 0.393], ["O", 0.3556, 0.6832, 0.0775], ["O", 0.3861, 0.6337, 0.6078], ["O", 0.4046, 0.7604, 0.7989], ["Nb", 0.3525, 0.0508, 0.1202], ["O", 0.6285, 0.3504, 0.3465], ["O", 0.2627, 0.3448, 0.5551], ["O", 0.1915, 0.7816, 0.7195], ["Nb", 0.1102, 0.094, 0.4765], ["O", 0.8759, 0.1188, 0.7744]]}, "structure_after_r2scan": {"lattice_angstrom": [[11.636, -0.373, -0.512], [-0.373, 11.812, -0.104], [-0.512, -0.104, 12.251]], "sites_fractional": [["O", 0.8309, 0.351, 0.7192], ["O", 0.565, 0.7214, 0.9823], ["O", 0.7173, 0.93, 0.9577], ["Hf", 0.8044, 0.9858, 0.1073], ["Nb", 0.7389, 0.4347, 0.3659], ["O", 0.8229, 0.5717, 0.4228], ["O", 0.063, 0.018, 0.6188], ["Nb", 0.5822, 0.1935, 0.0135], ["O", 0.7687, 0.5923, 0.0156], ["O", 0.4185, 0.9685, 0.6688], ["Nb", 0.1293, 0.4731, 0.4514], ["O", 0.4196, 0.0847, 0.2478], ["O", 0.2325, 0.1164, 0.5137], ["Nb", 0.1467, 0.662, 0.7417], ["O", 0.9801, 0.7735, 0.3003], ["O", 0.4991, 0.8562, 0.5328], ["O", 0.0675, 0.2314, 0.7151], ["O", 0.0818, 0.3962, 0.3218], ["O", 0.387, 0.8714, 0.0831], ["O", 0.1334, 0.7351, 0.1479], ["Nb", 0.2974, 0.7552, 0.1578], ["Nb", 0.1371, 0.3734, 0.6782], ["O", 0.0997, 0.9573, 0.3647], ["O", 0.8818, 0.9447, 0.7538], ["O", 0.0577, 0.1987, 0.1617], ["O", 0.4702, 0.2825, 0.8958], ["O", 0.8099, 0.8127, 0.1051], ["O", 0.6471, 0.1657, 0.3453], ["Nb", 0.4151, 0.6642, 0.9158], ["O", 0.3593, 0.7135, 0.2905], ["Nb", 0.4463, 0.374, 0.785], ["O", 0.2905, 0.778, 0.4949], ["Nb", 0.7289, 0.4548, 0.6673], ["O", 0.0863, 0.0374, 0.8738], ["Hf", 0.8613, 0.7626, 0.7111], ["Nb", 0.5435, 0.0132, 0.5821], ["Nb", 0.0549, 0.1205, 0.0251], ["O", 0.0079, 0.7071, 0.7828], ["O", 0.209, 0.0748, 0.0647], ["Nb", 0.6515, 0.8014, 0.4733], ["O", 0.8732, 0.401, 0.9413], ["O", 0.4273, 0.2793, 0.6547], ["Nb", 0.5085, 0.2351, 0.2951], ["Nb", 0.3427, 0.2349, 0.5174], ["Nb", 0.3752, 0.8085, 0.6484], ["Nb", 0.9693, 0.2702, 0.2628], ["O", 0.7799, 0.7856, 0.397], ["O", 0.843, 0.3274, 0.355], ["O", 0.0453, 0.196, 0.3953], ["O", 0.7263, 0.9479, 0.2513], ["O", 0.2443, 0.6444, 0.8628], ["O", 0.6567, 0.1594, 0.8883], ["O", 0.0322, 0.3952, 0.5464], ["O", 0.6777, 0.1066, 0.0961], ["O", 0.6655, 0.349, 0.0319], ["O", 0.0544, 0.2521, 0.9461], ["O", 0.9492, 0.7637, 0.565], ["Nb", 0.3823, 0.6672, 0.451], ["Nb", 0.7267, 0.7454, 0.984], ["O", 0.6574, 0.0335, 0.6964], ["O", 0.0501, 0.4415, 0.7914], ["Nb", 0.7614, 0.0568, 0.3547], ["O", 0.4826, 0.1337, 0.5091], ["O", 0.7127, 0.7849, 0.6111], ["O", 0.2437, 0.9106, 0.2167], ["O", 0.8621, 0.1282, 0.2475], ["O", 0.6984, 0.4174, 0.5228], ["O", 0.0561, 0.6066, 0.431], ["O", 0.4467, 0.5262, 0.8668], ["O", 0.5946, 0.4382, 0.741], ["O", 0.8946, 0.0397, 0.4529], ["O", 0.8913, 0.0804, 0.9932], ["O", 0.7805, 0.7511, 0.848], ["O", 0.7463, 0.489, 0.2181], ["O", 0.9066, 0.3648, 0.1524], ["O", 0.2887, 0.5345, 0.4314], ["O", 0.2796, 0.3839, 0.7635], ["O", 0.8036, 0.5944, 0.6817], ["Nb", 0.7858, 0.4469, 0.0766], ["Nb", 0.0042, 0.0655, 0.7476], ["O", 0.6561, 0.9733, 0.4643], ["O", 0.1666, 0.5479, 0.6379], ["O", 0.4455, 0.0895, 0.0183], ["O", 0.5084, 0.2642, 0.1523], ["Nb", 0.0809, 0.8683, 0.2243], ["O", 0.9976, 0.9625, 0.1337], ["Nb", 0.9458, 0.3282, 0.8407], ["Nb", 0.9225, 0.7025, 0.4269], ["O", 0.5499, 0.6759, 0.4246], ["Hf", 0.7565, 0.0425, 0.8411], ["O", 0.378, 0.2769, 0.3765], ["O", 0.3493, 0.6522, 0.0565], ["O", 0.4299, 0.6635, 0.6066], ["O", 0.422, 0.7698, 0.7987], ["Nb", 0.3518, 0.0218, 0.1184], ["O", 0.5835, 0.3829, 0.3348], ["O", 0.2368, 0.3502, 0.5447], ["O", 0.2174, 0.7926, 0.6884], ["Nb", 0.0663, 0.0626, 0.4653], ["O", 0.8829, 0.161, 0.7958]]}, "run_times": ["r²SCAN and HSE06 on the channel's crystal in our DFT code (4 atoms): 11 s on 16 vCPUs (Intel Xeon).", "melt and quench of the insulator on the channel with PET-MAD, 10 runs (284 atoms): 696 to 1,613 s each on 16 vCPUs (AMD EPYC, Intel Xeon).", "r²SCAN relaxation of the stack in our DFT code, 10 runs (374 atoms): 501 to 813 s each on 16 vCPUs (AMD EPYC, Intel Xeon).", "melt, quench and vibrations of the glass with PET-MAD, on its energy's gradient, 6 runs (100 atoms): 2,597 to 3,628 s each on 4 vCPUs (AMD EPYC, Intel Xeon).", "r²SCAN relaxation of the glass in our DFT code, 6 runs (100 atoms): 145 to 1,783 s each on 16 vCPUs (AMD EPYC, Intel Xeon).", "levels of the glass in our DFT code, once with HSE06 and twice with dielectric-dependent PBE0, 6 runs (100 atoms): 257 to 800 s each on 16 vCPUs (AMD EPYC, Intel Xeon)."]}